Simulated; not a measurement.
{"formula": "K4Co3F12", "space_group": "C2/m", "property": "magnetic ground state among collinear orders", "method": {"name": "r²SCAN+U (U = 2.3 eV on Co)", "program": "dft", "known_error": "On oxides and halides with a U in our tests, it told rightly whether a magnet has a net moment or is an antiferromagnet in 158 of 184, missed measured ordered moments by 0.3 μB on average, and gave an order to 10 of 11 that really have none. Its competing phases and elements may have used any of our builds. Put on one zero, their energies agreed within 0.13 meV per atom in nine of ten, but about one magnetic run in fifty ended in another state."}, "notes": ["The moments are spins alone, and a site's is that within a sphere whose radius is about 0.4 of its atom's shortest bond.", "A label such as Co1 counts that element's sites, in the structure's order.", "In our tests on five chlorides and bromides, the gap in r²SCAN with a U was up to 1.5 eV too narrow. We have tested no fluoride, whose gap may be several eV too narrow.", "With a U, an order of the d orbitals can distort a crystal far more than it really does."], "caution": "Some of these results are doubtful; see the notes after them.", "structure": {"cell": {"a": 9.884, "b": 5.689, "c": 9.769, "beta": 109.32}, "sites": [["K", "4i", 0.1391, 0, 0.4122], ["K", "4i", 0.29, 0, 0.8662], ["Co", "2a", 0, 0, 0], ["Co", "4i", 0.4182, 0, 0.2551], ["F", "4i", 0.2086, 0, 0.1278], ["F", "4i", 0.3833, 0, 0.6409], ["F", "8j", 0.0489, 0.2612, 0.8807], ["F", "8j", 0.1224, 0.2516, 0.6447]], "relaxed_in": "r²SCAN+U (U = 2.3 eV on Co)", "starting_structure": "a guess, made by putting other elements into another crystal's structure, and relaxing or resizing it with learned potentials"}, "values": {"magnetic_order": "ferrimagnetic", "kind_of_order_is_decided_in_this_method": false, "net_moment_μB_per_formula_unit": 5.0, "magnetisation_T": 0.22, "site_moments_μB": {"Co1": -2.61, "Co2": 3.07, "F4": 0.16, "F2": 0.12, "F3": 0.04}, "list_of_orders": [{"order": "the ground state's order (spins opposed in all of the Co1–Co2 pairs at 4.05 Å, all at 4.07 Å and none of the Co2–Co2 pairs at 4.50 Å)", "energy_meV_per_magnetic_atom": -58}, {"order": "spins opposed in all of the Co1–Co2 pairs at 4.05 Å, all at 4.07 Å and all of the Co2–Co2 pairs at 4.50 Å", "energy_meV_per_magnetic_atom": -58}, {"order": "spins opposed in all of the Co1–Co2 pairs at 4.05 Å, none at 4.07 Å and none of the Co2–Co2 pairs at 4.50 Å", "energy_meV_per_magnetic_atom": -42}, {"order": "parallel spins", "energy_meV_per_magnetic_atom": 0}]}, "ground_state": {"method": "r²SCAN+U", "program": "dft", "energy_above_hull_meV_per_atom": 4}, "notes_on_the_results": {"notes": ["By their coarse meshes of k-points, the list's energies can be several meV off.", "The crystal's relaxation began in space group R-3m with 19 atoms in the primitive cell, and didn't keep that symmetry.", "The magnetic order is undecided, since the lowest states are too close to rank with confidence. One of them has opposed spins and no net moment, and the values are for another. Spins are opposed in all of the Co1–Co2 pairs at 4.04 Å and in all at 4.06 Å. The pairs that F bridges at over 140° are Co–F–Co at 4.04 Å (174°) and 4.06 Å (180°), all opposed.", "This is the lowest state found from 14 collinear starts. The list's distances and energies, per Co, are from rougher runs with fewer k-points, on the structure relaxed from parallel spins. With the two compared states relaxed and with the full k-points, this state lies 59 meV per Co below parallel spins. The list leaves out further states, from −42 up.", "The electrons with a U may settle in several states, and this is the lowest that a search found in this cell. The orbitals with a U have less symmetry than the starting structure, and the atoms were free to follow. A run that starts from free atoms' orbitals, with high parallel spins, ends instead in a metal. That lies 97 meV per atom above the lowest state that a search of the orbitals finds, with both on a starting guess that a learned potential had relaxed and DFT hadn't."]}}